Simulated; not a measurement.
{"formula": "Na2BaCeF8", "space_group": "I-4m2", "property": "relaxed structure and formation energy", "method": {"name": "r²SCAN", "program": "dft", "known_error": "On oxides and halides in our tests, it missed measured formation enthalpies by 0.07 eV per atom and volumes by 1% on average. Its competing phases and elements may have used any of our builds. Put on one zero, their energies agreed within 0.13 meV per atom in nine of ten, but about one magnetic run in fifty ended in another state."}, "notes": ["A learned potential took the relaxation's first steps, and DFT finished it. No distortion of lower symmetry was looked for, except any that an order of spins or orbitals brings, so the crystal may be unstable against one.", "The hull is built from a list of measured and predicted phases of these elements, in the same method. Most of those were relaxed by a learned potential and then loosely by DFT, which in a few left the potential's cell as it was.", "A label such as Na1 counts that element's sites, in the structure's order.", "The formation energy is relative to bcc Na, bcc Ba, fcc Ce and F₂ molecules.", "Our list of phases has no other structure of this formula, so none was compared.", "The gap of a halide in r²SCAN is typically 25 to 35% too narrow, by our tests."], "values": {"formation_energy_eV_per_atom": -3.717, "energy_above_hull_meV_per_atom": 28, "cohesive_energy_eV_per_atom": 4.98, "band_gap_eV": 2.99, "gap_is_direct": false, "least_direct_gap_eV": 3.01, "density_g_per_cm3": 4.27, "volume_Å3_per_atom": 15.41, "magnetic_order": "none", "dimensions_of_bonding": 3, "is_polar": false, "nearest_neighbours_Å": {"Ce–F": 2.28, "Na–F": 2.5, "Ba–F": 2.6}, "neighbours": {"Na1": "8 F at 2.51 Å [NaF₈ cube]", "Na2": "8 F at 2.50 Å [NaF₈ cube]", "Ba": "8 F at 2.60 Å [BaF₈ cube]", "Ce": "8 F at 2.28 Å [CeF₈ cube]", "F": "1 Ce at 2.28 Å, 2 Na at 2.50 and 2.51 Å and 1 Ba at 2.60 Å"}, "shortest_distances_of_other_pairs_Å": {"Na–Ba": 4.0, "Na–Ce": 4.0}, "lowest_mixture_of_other_formulas": [{"formula": "Na2CeF6", "space_group": "P321", "share_of_atoms": 0.5, "formation_energy_eV_per_atom": -3.597, "structure_is_from": "the Materials Project"}, {"formula": "Ba3CeF10", "space_group": "Cmcm", "share_of_atoms": 0.389, "formation_energy_eV_per_atom": -4.163, "structure_is_by_analogy": true}, {"formula": "NaF", "space_group": "Fm-3m", "share_of_atoms": 0.111, "formation_energy_eV_per_atom": -2.951, "structure_is_from": "the Materials Project"}], "energy_above_that_mixture_meV_per_atom": 28}, "structure": {"cell": {"a": 5.651, "c": 11.584}, "sites": [["Na", "2a", 0, 0, 0], ["Na", "2c", 0, 0.5, 0.25], ["Ba", "2b", 0, 0, 0.5], ["Ce", "2d", 0, 0.5, 0.75], ["F", "16j", 0.227, 0.2594, 0.8631]], "relaxed_in": "r²SCAN", "before_relaxation": {"source": "a calculated one from the Alexandria database", "space_group": "I-4m2", "cell": {"a": 5.74, "c": 11.714}, "sites": [["Na", "2a", 0, 0, 0], ["Na", "2c", 0, 0.5, 0.25], ["Ba", "2b", 0, 0, 0.5], ["Ce", "2d", 0, 0.5, 0.75], ["F", "16j", 0.2259, 0.2619, 0.8629]]}}, "notes_on_the_results": {"notes": ["Through its 8 F, each Na shares edges with 4 Na, 4 Ba and 4 Ce. Through its 8 F, Ba shares edges with 8 Na and 4 Ce. Through its 8 F, Ce shares edges with 8 Na and 4 Ba.", "No moments survive from a start with parallel spins.", "The band gap is indirect, from Γ to the zone-boundary point k = (0, 0, 1). The least direct gap lies at Γ. Here k is in the reciprocal axes of the conventional cell."]}, "run_times": {"relaxation_and_ground_state": ["The learned potential PET-MAD, first guess at the structure, which DFT may not use (12 atoms): 12 s on 4 vCPUs (AMD EPYC).", "r²SCAN single point, 2 runs (12 atoms): 14 s (75 k-points, spin-polarised) and 20 s (200 k-points) on 4 vCPUs (Intel Xeon).", "r²SCAN relaxation (12 atoms, 75 k-points, 5 steps): 19 s on 4 vCPUs (Intel Xeon).", "r²SCAN single point with band energies, 2 runs (12 atoms, 75 k-points): 17 s (bands at 20 k-points) and 20 s (bands at 38 k-points) on 4 vCPUs (Intel Xeon).", "Together these used 6.8 vCPU-minutes."]}}